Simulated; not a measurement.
{"material": "amorphous Al₅₃Mg₄₇ oxynitride with 47% N", "family": "silicate glasses and oxynitrides", "design": {"base": "Al", "second": "Mg", "second_percent": 47, "third": null, "third_percent": 0, "fourth": null, "fourth_percent": 0, "nitrogen": 47}, "nominal_atomic_percent": {"Al": 26.18, "Mg": 23.22, "N": 23.78, "O": 26.82}, "method": "One cell of this glass, which learned potentials quenched from the melt and DFT then relaxed. One cell's values scatter about the glass's. Springs kept the hot anions from pairing. So fast a quench leaves more disorder than a real glass has, and the composition may really crystallise or unmix. VASP then calculated the cells in r²SCAN+rVV10 at one k-point, without spin. A cell counts as relaxed if no force is over 0.15 eV/Å. A learned potential proposes how the ions follow a strain or a field, and directions in which it slides are pinned. That can leave one cell's modulus a fifth too high. The moduli are Voigt's averages, an upper bound. Neighbours are counted within 1.32 times the cation's usual distance to its three nearest anions, and their means are over the cations. The mean bond length averages each kind of bond's median. The formation energy is from the elements' crystals and molecules, whose runs had their own cutoff and k-meshes, with no correction. The electrons' responses are plain r²SCAN's. The spectrum is of independent electrons on a finer mesh, with the empty bands raised by HSE06's shift. Tauc's line is fitted where α is 30,000 to 200,000 per cm, and no gap is given where it ends well below the cells' lowest transitions. The index is at 633 nm, from ε∞ in a finite field, with that spectrum's dispersion.", "check_against_measurements": {"summary": "Against measurements on dense films and bulk glasses of oxides and oxynitrides, this method's mean error, and its root-mean-square error in a change, were: density 1% low and 5% (45 cases); Young's modulus 18% low and 21% (29 cases); index 1% high and 3% (34 cases); dielectric constant κ 3% low and 37% (76 cases); Tauc gap 13% low and 23% (31 cases, and 1 with no value). Over amorphous materials of all sorts, they were 1% high and 2% for 50 bond lengths, and 1% high and 13% for 53 coordination numbers. No formation energy or thermal conductivity was compared.", "properties": {"density": {"bar": "met", "least_change_taken_as_resolved": "12%"}, "Young's modulus": {"bar": "missed, with an error in a change of 21% (23% among films), against a bar of 11% and 64% for predicting no change", "least_change_taken_as_resolved": "26%"}, "refractive index": {"bar": "missed, with an error in a change of 4.1% among films, against a bar of 3.5% and 19% for predicting no change", "least_change_taken_as_resolved": "7%"}, "dielectric constant κ": {"bar": "missed, with an error in a change of 37% (45% among films), against a bar of 15% and 90% for predicting no change", "least_change_taken_as_resolved": "57%"}, "Tauc gap": {"bar": "missed, with an error in a change of 23%, against a bar of 9% and 39% for predicting no change", "least_change_taken_as_resolved": "26%"}, "mean bond length": {"bar": "missed, with an error in a change of 2.7% among films, against a bar of 2% and 22% for predicting no change", "least_change_taken_as_resolved": "4%"}, "mean coordination number": {"bar": "missed, with an error in a change of 13% (15% among films), against a bar of 10% and 69% for predicting no change", "least_change_taken_as_resolved": "17%"}}}, "atoms_in_the_cell": {"Al": 26, "Mg": 23, "N": 24, "O": 26}, "density_g_per_cm3": 2.906, "youngs_modulus_gpa": 155.516, "mean_coordination": 4.224, "mean_bond_length_angstrom": 1.959, "formation_energy_ev_per_atom": -2.089, "bulk_modulus_gpa": 115.162, "shear_modulus_gpa": 60.99, "failures": [], "structure_from_the_learned_potential": {"cubic_cell_side_angstrom": 10.487, "positions_angstrom": {"Al": [[8.636, 6.021, 7.762], [10.015, 4.262, 8.875], [10.422, 5.8, 6.018], [6.484, 8.637, 7.94], [2.526, 5.648, 4.954], [4.157, 1.625, 4.792], [9.306, 8.706, 7.068], [1.341, 2.363, 9.313], [7.098, 3.478, 8.725], [10.342, 3.493, 1.424], [0.924, 9.683, 8.952], [8.714, 8.487, 10.161], [6.04, 7.829, 0.609], [7.415, 2.761, 0.608], [4.21, 3.708, 2.991], [6.659, 1.901, 3.425], [2.915, 8.287, 0.701], [0.816, 6.457, 2.515], [5.725, 3.942, 5.64], [1.758, 0.231, 5.769], [4.921, 9.778, 5.932], [0.952, 3.069, 6.545], [10.357, 8.595, 4.297], [7.495, 6.501, 5.534], [5.013, 9.618, 3.025], [8.077, 5.517, 0.487]], "Mg": [[4.619, 7.115, 6.041], [9.374, 1.059, 8.41], [0.507, 7.074, 9.755], [1.315, 3.207, 3.813], [3.945, 2.283, 7.419], [7.75, 0.201, 5.352], [10.086, 0.601, 0.871], [2.142, 0.554, 2.672], [9.971, 0.899, 4.068], [3.734, 7.227, 8.765], [4.723, 2.252, 0.192], [8.185, 8.357, 2.723], [5.853, 5.9, 3.208], [4.951, 5.241, 0.179], [7.077, 10.452, 0.557], [2.708, 8.555, 3.787], [1.54, 7.837, 6.972], [8.419, 3.088, 6.171], [8.147, 4.07, 3.559], [2.316, 5.013, 7.871], [3.504, 10.005, 8.278], [2.252, 4.859, 0.546], [6.367, 1.082, 8.15]], "N": [[3.369, 9.497, 2.072], [0.622, 3.735, 10.273], [7.744, 7.548, 7.115], [8.667, 5.137, 5.94], [8.242, 4.841, 9.135], [0.131, 5.779, 8.0], [2.169, 2.983, 7.875], [6.914, 8.794, 9.739], [4.719, 8.527, 7.475], [3.565, 0.54, 6.135], [8.284, 2.08, 4.343], [1.229, 9.905, 4.19], [6.505, 6.15, 1.172], [7.788, 1.729, 9.579], [8.557, 3.914, 1.498], [10.339, 7.686, 5.88], [0.59, 0.807, 9.675], [5.99, 3.655, 3.67], [2.289, 8.612, 9.478], [6.507, 2.971, 7.09], [9.913, 8.679, 8.828], [2.892, 6.42, 6.567], [5.566, 0.565, 4.132], [1.103, 4.499, 5.367]], "O": [[3.363, 5.389, 9.456], [3.851, 3.773, 1.243], [4.152, 3.175, 5.667], [6.485, 10.181, 6.792], [3.783, 5.249, 3.699], [4.524, 1.164, 9.02], [10.005, 7.533, 2.896], [8.891, 9.659, 4.087], [0.351, 1.857, 2.28], [0.836, 4.633, 2.393], [6.041, 3.615, 10.176], [6.305, 9.04, 1.961], [6.451, 1.619, 1.59], [9.113, 10.465, 6.796], [3.131, 2.241, 3.404], [4.394, 7.453, 0.207], [1.827, 6.885, 3.872], [9.903, 2.902, 7.58], [1.711, 6.833, 1.013], [9.218, 6.871, 0.284], [8.847, 9.658, 1.042], [1.525, 9.827, 7.266], [7.35, 6.95, 3.877], [4.598, 8.575, 4.552], [5.875, 5.707, 5.694], [0.89, 1.774, 5.349]]}}, "structure_relaxed_by_dft": {"cubic_cell_side_angstrom": 10.477, "positions_angstrom": {"Al": [[8.631, 6.013, 7.747], [10.006, 4.261, 8.867], [10.415, 5.797, 6.006], [6.472, 8.623, 7.927], [2.523, 5.641, 4.941], [4.15, 1.622, 4.791], [9.293, 8.702, 7.06], [1.35, 2.367, 9.313], [7.097, 3.458, 8.72], [10.335, 3.501, 1.427], [0.925, 9.68, 8.948], [8.701, 8.484, 10.147], [6.03, 7.823, 0.607], [7.404, 2.755, 0.616], [4.209, 3.71, 2.999], [6.657, 1.896, 3.427], [2.911, 8.272, 0.691], [0.814, 6.451, 2.51], [5.722, 3.935, 5.632], [1.758, 0.232, 5.763], [4.923, 9.77, 5.923], [0.95, 3.062, 6.537], [10.341, 8.584, 4.296], [7.482, 6.496, 5.53], [5.008, 9.61, 3.022], [8.076, 5.51, 0.48]], "Mg": [[4.616, 7.105, 6.017], [9.376, 1.054, 8.396], [0.504, 7.077, 9.733], [1.308, 3.189, 3.806], [3.955, 2.284, 7.411], [7.741, 0.2, 5.345], [10.055, 0.617, 0.878], [2.138, 0.56, 2.662], [9.967, 0.885, 4.086], [3.724, 7.215, 8.744], [4.71, 2.247, 0.205], [8.169, 8.347, 2.723], [5.853, 5.899, 3.18], [4.955, 5.23, 0.173], [7.056, 10.435, 0.565], [2.698, 8.545, 3.778], [1.534, 7.833, 6.978], [8.412, 3.078, 6.17], [8.151, 4.067, 3.566], [2.314, 5.005, 7.859], [3.494, 9.997, 8.256], [2.256, 4.863, 0.546], [6.363, 1.062, 8.162]], "N": [[3.371, 9.495, 2.058], [0.627, 3.738, 10.265], [7.738, 7.541, 7.107], [8.658, 5.131, 5.919], [8.23, 4.836, 9.122], [0.129, 5.777, 7.987], [2.17, 2.972, 7.867], [6.899, 8.791, 9.726], [4.711, 8.519, 7.455], [3.564, 0.536, 6.134], [8.283, 2.074, 4.342], [1.222, 9.897, 4.183], [6.511, 6.148, 1.167], [7.793, 1.726, 9.577], [8.551, 3.913, 1.494], [10.33, 7.681, 5.881], [0.606, 0.811, 9.686], [5.996, 3.653, 3.665], [2.279, 8.592, 9.459], [6.491, 2.954, 7.085], [9.897, 8.692, 8.819], [2.882, 6.418, 6.56], [5.557, 0.562, 4.137], [1.101, 4.491, 5.356]], "O": [[3.369, 5.368, 9.443], [3.849, 3.766, 1.251], [4.148, 3.174, 5.653], [6.478, 10.172, 6.787], [3.8, 5.256, 3.703], [4.521, 1.153, 9.027], [9.987, 7.516, 2.899], [8.874, 9.644, 4.081], [0.353, 1.868, 2.28], [0.832, 4.634, 2.399], [6.035, 3.598, 10.167], [6.293, 9.03, 1.957], [6.435, 1.613, 1.596], [9.107, 10.462, 6.777], [3.13, 2.237, 3.399], [4.389, 7.44, 0.201], [1.827, 6.876, 3.863], [9.896, 2.901, 7.575], [1.71, 6.825, 1.012], [9.211, 6.866, 0.27], [8.835, 9.65, 1.045], [1.523, 9.828, 7.263], [7.309, 6.977, 3.886], [4.582, 8.569, 4.54], [5.876, 5.691, 5.719], [0.895, 1.771, 5.342]]}}, "run_times": ["melt and quench on the learned potential PET-MAD-S 1.6 (with VASP's single points, to correct its pressure), 6 runs (97 to 101 atoms): 6,075 to 8,421 s each on 4 vCPUs (AMD EPYC).", "r²SCAN+rVV10 relaxation in VASP, 6 runs (97 to 101 atoms): 258 to 775 s each on 16 vCPUs (AMD EPYC).", "r²SCAN response to a field in VASP, 4 runs (97 to 101 atoms): 527 to 867 s each on 16 vCPUs (AMD EPYC, Intel Xeon).", "r²SCAN+rVV10 force constants in VASP, 4 runs (97 to 101 atoms): 465 to 689 s each on 16 vCPUs (AMD EPYC, Intel Xeon).", "r²SCAN+rVV10 elastic constants in VASP, 6 runs (97 to 101 atoms): 676 to 956 s each on 16 vCPUs (AMD EPYC, Intel Xeon).", "HSE06 levels in VASP, 4 runs (97 to 101 atoms): 112 to 142 s each on 16 vCPUs (AMD EPYC, Intel Xeon).", "r²SCAN optical spectrum in VASP, 4 runs (97 to 101 atoms): 405 to 451 s each on 16 vCPUs (AMD EPYC)."]}